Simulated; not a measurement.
{"material": "amorphous In₇₀Sn₃₀ oxide", "family": "amorphous oxide semiconductors", "design": {"base": "In", "second": "Sn", "second_percent": 30, "third": null, "third_percent": 0, "fourth": null, "fourth_percent": 0}, "nominal_atomic_percent": {"In": 26.42, "O": 62.26, "Sn": 11.32}, "method": "One cell of this glass, which learned potentials quenched from the melt and DFT then relaxed. One cell's values scatter about the glass's. Springs kept the hot anions from pairing. So fast a quench leaves more disorder than a real glass has, and the composition may really crystallise or unmix. VASP then calculated the cells in r²SCAN+rVV10 at one k-point, without spin. A cell counts as relaxed if no force is over 0.15 eV/Å. A learned potential proposes how the ions follow a strain or a field, and directions in which it slides are pinned. That can leave one cell's modulus a fifth too high. The moduli are Voigt's averages, an upper bound. Neighbours are counted within 1.32 times the cation's usual distance to its three nearest anions, and their means are over the cations. The mean bond length averages each kind of bond's median. The formation energy is from the elements' crystals and molecules, whose runs had their own cutoff and k-meshes, with no correction. The electrons' responses are plain r²SCAN's. ε∞ is from our DFT code, by perturbation theory on a 3×3×3 mesh, with the cells as VASP had relaxed them. The ions' part of κ is VASP's, with Born charges from a finite field at one k-point. The spectrum is VASP's, of independent electrons on a 3×3×3 mesh, with the empty bands raised by HSE06's shift. Tauc's line is fitted where α is 30,000 to 200,000 per cm, and no gap is given where it ends well below the cells' lowest transitions. The index is at 633 nm, from our DFT code's ε∞, with that spectrum's dispersion.", "check_against_measurements": {"summary": "Against measurements on dense films and bulk glasses of oxides and oxynitrides, this method's mean error, and its root-mean-square error in a change, were: density 1% low and 5% (45 cases); Young's modulus 18% low and 21% (29 cases); index 1% high and 3% (34 cases); dielectric constant κ 3% low and 37% (76 cases); Tauc gap 13% low and 23% (31 cases, and 1 with no value). Over amorphous materials of all sorts, they were 1% high and 2% for 50 bond lengths, and 1% high and 13% for 53 coordination numbers. No formation energy or thermal conductivity was compared. Those cases had ε∞ from VASP's finite field at one k-point, so the index and κ with our DFT code's ε∞ haven't been compared with measurements.", "properties": {"density": {"bar": "met", "least_change_taken_as_resolved": "12%"}, "Young's modulus": {"bar": "missed, with an error in a change of 21% (23% among films), against a bar of 11% and 64% for predicting no change", "least_change_taken_as_resolved": "26%"}, "refractive index": {"bar": "missed, with an error in a change of 4.1% among films, against a bar of 3.5% and 19% for predicting no change", "least_change_taken_as_resolved": "7%"}, "dielectric constant κ": {"bar": "missed, with an error in a change of 37% (45% among films), against a bar of 15% and 90% for predicting no change", "least_change_taken_as_resolved": "57%"}, "mean bond length": {"bar": "missed, with an error in a change of 2.7% among films, against a bar of 2% and 22% for predicting no change", "least_change_taken_as_resolved": "4%"}, "mean coordination number": {"bar": "missed, with an error in a change of 13% (15% among films), against a bar of 10% and 69% for predicting no change", "least_change_taken_as_resolved": "17%"}}}, "atoms_in_the_cell": {"In": 26, "O": 61, "Sn": 11}, "density_g_per_cm3": 6.857, "youngs_modulus_gpa": 114.231, "mean_coordination": 5.703, "mean_bond_length_angstrom": 2.131, "formation_energy_ev_per_atom": -1.788, "static_dielectric_constant": 15.838, "refractive_index": 2.179, "bulk_modulus_gpa": 118.063, "shear_modulus_gpa": 42.663, "electronic_dielectric_constant": 4.467, "hse06_gap_between_levels_at_gamma_ev": 2.222, "failures": [], "structure_from_the_learned_potential": {"cubic_cell_side_angstrom": 10.887, "positions_angstrom": {"In": [[2.704, 5.868, 3.309], [3.67, 1.516, 3.042], [8.788, 8.847, 4.193], [5.223, 10.338, 0.195], [8.227, 10.298, 1.09], [2.159, 10.638, 0.063], [0.688, 7.631, 5.679], [7.804, 0.304, 8.018], [10.336, 9.139, 8.98], [9.506, 4.77, 0.27], [10.099, 3.269, 8.126], [10.195, 4.991, 3.805], [5.534, 5.545, 9.005], [1.163, 5.704, 8.525], [10.735, 0.782, 3.16], [7.399, 2.413, 2.548], [1.646, 3.061, 5.293], [6.908, 2.622, 10.264], [8.617, 2.736, 5.395], [10.762, 7.778, 1.375], [2.615, 9.347, 3.021], [10.763, 0.087, 6.48], [3.323, 7.374, 0.374], [7.572, 7.775, 10.016], [3.98, 5.989, 6.392], [3.054, 0.101, 5.914]], "O": [[1.238, 5.042, 4.611], [6.545, 6.556, 3.025], [0.558, 0.458, 1.158], [6.682, 2.093, 8.305], [0.436, 1.802, 9.122], [9.163, 10.83, 10.034], [7.792, 3.739, 1.047], [7.91, 6.158, 0.37], [6.965, 9.587, 3.074], [2.54, 3.156, 2.617], [10.65, 2.625, 4.298], [4.48, 10.049, 4.293], [6.957, 6.15, 5.827], [4.24, 5.155, 4.554], [1.332, 9.971, 9.112], [5.697, 1.378, 3.129], [3.734, 9.287, 10.117], [9.604, 6.978, 4.911], [2.184, 6.82, 6.979], [9.302, 9.821, 7.359], [7.448, 6.43, 8.415], [1.506, 9.396, 6.537], [7.034, 9.086, 5.475], [1.721, 8.682, 1.158], [9.671, 7.99, 10.469], [0.144, 3.307, 0.776], [4.051, 9.744, 7.29], [10.426, 5.833, 1.918], [2.372, 4.288, 9.704], [3.692, 2.114, 5.243], [4.669, 4.349, 7.505], [5.733, 4.045, 2.615], [6.621, 0.913, 0.48], [6.742, 9.004, 0.519], [2.739, 1.86, 10.631], [1.462, 1.343, 6.569], [6.072, 0.559, 6.394], [10.32, 10.191, 4.616], [9.429, 4.435, 6.456], [9.281, 1.624, 7.018], [5.262, 6.667, 10.86], [1.578, 7.672, 3.809], [8.115, 1.104, 4.188], [4.657, 7.241, 8.063], [8.955, 2.788, 9.856], [3.814, 1.555, 7.944], [5.553, 4.132, 10.503], [2.576, 5.571, 1.282], [6.787, 9.355, 8.562], [8.275, 4.157, 3.793], [3.673, 10.746, 1.601], [10.244, 5.064, 9.232], [1.984, 0.301, 3.841], [2.015, 7.274, 9.584], [10.391, 7.214, 7.492], [3.999, 7.76, 2.506], [6.502, 3.259, 5.519], [1.334, 3.832, 7.34], [9.536, 9.145, 2.272], [9.09, 1.262, 1.733], [4.753, 7.716, 5.451]], "Sn": [[10.235, 1.562, 10.854], [5.236, 2.441, 6.85], [5.563, 8.198, 3.684], [8.702, 6.262, 6.807], [5.734, 8.66, 7.005], [2.141, 3.63, 0.727], [2.274, 2.499, 8.678], [6.375, 0.107, 4.494], [6.331, 4.936, 4.348], [2.689, 8.648, 8.262], [6.309, 5.326, 1.184]]}}, "structure_relaxed_by_dft": {"cubic_cell_side_angstrom": 10.845, "positions_angstrom": {"In": [[2.642, 5.71, 3.195], [3.814, 1.92, 3.111], [8.825, 9.355, 4.75], [5.352, 10.21, 0.199], [8.324, 10.115, 1.39], [2.193, 10.834, 0.133], [0.726, 7.6, 5.622], [8.022, 0.25, 8.02], [10.695, 8.858, 9.532], [9.246, 5.297, 0.175], [9.831, 3.169, 8.132], [10.344, 4.149, 3.017], [4.454, 5.206, 9.149], [1.005, 5.683, 8.262], [0.032, 0.5, 3.318], [7.243, 2.264, 2.15], [1.539, 3.132, 5.36], [6.698, 2.497, 9.831], [8.592, 2.508, 5.282], [10.785, 7.704, 2.067], [2.786, 9.418, 2.874], [0.246, 0.009, 7.052], [2.942, 7.415, 0.405], [7.637, 7.927, 9.924], [4.153, 6.136, 6.219], [3.189, 10.641, 5.787]], "O": [[1.03, 4.895, 4.257], [6.588, 6.278, 2.569], [0.78, 0.855, 1.382], [6.71, 1.944, 7.811], [0.356, 1.808, 9.187], [9.634, 10.403, 10.605], [7.747, 3.758, 0.693], [7.31, 5.977, 10.389], [7.006, 9.101, 3.565], [2.756, 3.537, 2.351], [10.678, 2.401, 4.278], [4.451, 9.62, 4.176], [7.109, 6.105, 5.273], [4.516, 5.747, 4.184], [1.502, 10.17, 9.07], [5.718, 1.133, 3.01], [3.731, 9.182, 10.234], [9.54, 7.412, 4.986], [2.153, 6.303, 6.555], [9.618, 9.689, 7.92], [7.48, 7.316, 7.811], [1.831, 9.142, 6.622], [7.177, 9.885, 6.242], [1.508, 8.857, 1.134], [9.613, 7.583, 10.746], [10.795, 3.46, 0.936], [4.303, 9.845, 7.47], [9.801, 5.914, 2.087], [2.417, 4.492, 9.493], [3.588, 3.028, 5.061], [5.012, 4.6, 7.269], [5.64, 3.768, 2.446], [6.667, 0.932, 0.396], [6.811, 8.856, 0.812], [2.597, 2.08, 10.542], [1.871, 1.263, 6.727], [4.965, 0.87, 5.713], [10.707, 10.184, 5.091], [9.058, 4.306, 6.518], [9.455, 1.469, 6.89], [4.583, 6.218, 0.111], [1.505, 7.703, 3.652], [8.097, 0.65, 4.338], [4.423, 7.242, 8.185], [8.713, 2.005, 9.572], [4.064, 2.194, 8.222], [5.262, 3.785, 10.418], [1.812, 5.787, 1.224], [6.671, 9.649, 9.024], [8.313, 3.713, 3.5], [3.758, 0.023, 1.518], [10.251, 4.81, 9.331], [2.257, 0.436, 3.879], [1.676, 7.438, 9.378], [10.409, 6.936, 7.397], [3.924, 7.669, 2.369], [6.509, 3.15, 5.258], [1.058, 3.696, 7.325], [9.772, 9.422, 2.72], [9.06, 1.24, 1.872], [5.225, 7.808, 5.668]], "Sn": [[10.15, 1.523, 0.128], [5.111, 2.651, 6.605], [5.521, 7.703, 3.64], [8.68, 6.297, 6.489], [5.955, 8.633, 7.341], [1.948, 3.81, 0.564], [2.173, 2.423, 8.539], [6.202, 10.763, 4.511], [6.524, 4.735, 4.012], [2.908, 8.742, 8.368], [6.1, 5.112, 0.919]]}}, "run_times": ["r²SCAN response to a field in our DFT code, 4 runs (98 atoms): 30 to 32 s each on one H100."]}